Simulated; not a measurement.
{"fragment": "Ru(cyclo[CCHCHCHCH])Cp", "formula": "RuC10H9", "abbreviations": {"Cp": "cyclopentadienyl, C5H5"}, "face": "Ru(10-11)", "about": "Part of a network of reactions for the thermal atomic layer deposition of Ru on itself. The slab was cut from the crystal at rev-vdW-DF2's lattice (a = 2.711, c = 4.276 Å), and is 6.5 Å thick, with its lowest 50% of atoms held. In rev-vdW-DF2 its surface energy is 10% above that of the lowest face that was tried, (0001). In rev-vdW-DF2's tests of this slab with Cl, CO and an adatom, a finer k-mesh than the energies' moved an energy of adsorption by up to 0.02 eV (1.0%), a wider cell (where the site was the same) by 0.008 eV (0.4%), and more held layers by 0.09 eV (4.8%), where the percentages are of those energies' mean size.", "method": "Plane-wave PAW DFT. rev-vdW-DF2 made the structures and vibrations, from starts that learned potentials proposed, and r²SCAN+rVV10, optB88-vdW and RPBE are single points on those structures. optB88-vdW is close kin to rev-vdW-DF2, so their agreement shows little, and RPBE has no dispersion, so it binds large fragments too weakly. A star marks what is adsorbed. Each fragment is alone in its cell on a clean face, where a film that grows is crowded and rough. Energies are electronic, with no zero-point energy unless they say so. The slab is Ru96, with its lowest 48 atoms held, in a cell of 1.59 nm² by 25 Å, with a dipole correction. Its k-mesh is 2×2 shifted for structures and 2×2 shifted for energies, which are extrapolated from a Gaussian smearing of 0.2 eV. Each energy had a search for lower electronic states. rev-vdW-DF2's also tested for a magnet, and the other methods have spin only where it found one. Free molecules and solids were relaxed in rev-vdW-DF2 too, in cells and meshes of their own, and each method has one cutoff for them and the slab. Atoms count as bonded within 1.22 times the sum of their covalent radii plus 0.1 Å, and hollows of different stacking aren't told apart. Wavenumbers are with the slab held still, so by the reduced mass the stretch of a bond to one of its atoms is too low, by up to about half where that atom is much the lighter.", "search": "The learned potential PET-MAD relaxed 112 starts, which were made by docking it at random sites. It then tried 96 changes to the lowest. Another learned potential relaxed 144 more starts. DFT relaxed 4 of the proposed structures.", "known_errors": ["Against 9 binding energies of H, O and small molecules on Ru, Rh and Ir, derived from measurements, the mean absolute error was 0.33 eV (29% of the mean size) in rev-vdW-DF2, 0.49 (43%) in r²SCAN+rVV10, 0.33 (29%) in optB88-vdW and 0.29 (25%) in RPBE. In rev-vdW-DF2, all of them were too strong. RPBE's error is mostly that of NH₃ and two alkanes, which it binds too weakly or not at all. In rev-vdW-DF2, 7 differences between them of over 0.2 eV (0.61 on average) were 25% off, and 100% had the right sign. So rev-vdW-DF2 missed our pass mark (0.2 eV and 25%, with differences under 50% off and 85% right in sign). Trends between faces are barely tested. No measured case had a halogen, a precursor or a large ligand, or was on Mo or a compound.", "In all 26 whole reactions that were checked against tabulated enthalpies (of metal halides, carbonyls and RuO₄), all four methods put the way from the gaseous precursor to the film too far uphill, by a mean 1.6 to 1.9 eV a molecule (47% to 57% of the mean size). Their spread doesn't show this error, and how it's shared among the steps is unknown.", "A random 75 early fragments were searched again, about three times as hard and from another seed. In rev-vdW-DF2 that found a state over 0.1 eV lower (3% of a mean formation energy) in 6 of them, by at most 0.8 eV. The larger ones among them had had about 50 to 65 starts on PET-MAD, where later ones have 112."], "first_starts_that_became_something_else_on_PET-MAD": {"Ru(cyclo[CCHCHCHCH])2* + H*": 6, "Ru(cyclo[CCCHCHCH])(Cp)* + H*": 5, "Ru(cyclo[CCHCCHCH])(Cp)* + H*": 2, "RuH(cyclo[CCHCHCHCH])2*": 2, "others": 4}, "formation_energy_eV": {"reaction": "Ru(solid) + 10 CH4(g) → Ru(cyclo[CCHCHCHCH])(Cp)* + 15.5 H2(g)", "rev-vdW-DF2": 8.29, "r²SCAN+rVV10": 9.32, "optB88-vdW": 8.39, "RPBE": 11.57, "range": "3.28 eV, 35% of their mean size (1.03 eV without RPBE)", "signs": "agree"}, "in_rev-vdW-DF2": {"bonded": "Ru to 4 Ru; C to 1 Ru (×4)", "bonds_to_the_slab_Å": {"Ru1–Ru(s)": [2.52, 2.6, 2.77, 2.83], "C12–Ru(s)": [2.09], "C13–Ru(s)": [2.47], "C15–Ru(s)": [2.15], "C19–Ru(s)": [2.14]}, "own_bonds_Å": {"Ru1–C2": 2.25, "Ru1–C4": 2.29, "C2–C4": 1.43, "Ru1–C6": 2.28, "C4–C6": 1.42, "Ru1–C8": 2.26, "C6–C8": 1.43, "Ru1–C10": 2.24, "C2–C10": 1.44, "C8–C10": 1.43, "Ru1–C12": 2.04, "C12–C13": 1.45, "C13–C15": 1.45, "C15–C17": 1.44, "C12–C19": 1.49, "C17–C19": 1.44}, "bader_charge_e": -0.27, "bader_charges_e": {"Ru1": 0.39, "C2": -0.12, "C4": -0.09, "C6": -0.08, "C8": -0.1, "C10": -0.1, "C12": -0.26, "C13": -0.14, "C15": -0.14, "C17": -0.11, "C19": -0.14}, "work_function_eV": {"clean": 5.2, "with_it": 4.26}, "d_band_centre_of_the_bonded_atoms_when_clean_eV": -1.38, "largest_move_of_a_slab_atom_Å": 0.13, "wavenumbers_cm-1": "53 58 70 74 104 109 161 213 228 275 297 315 330 336 438 561 566 589 625 714 728 756 775 781 784 804 809 820 825 855 876 900 947 964 984 991 1019 1028 1037 1043 1099 1108 1222 1241 1258 1310 1329 1333 1339 1397 1405 3041 3059 3092 3115 3120 3134 3138 3151 3158", "poses_and_their_eV_above_it_on_the_structures_mesh": [["Ru to 4 Ru; C to 1 Ru (×4)", 0.0], ["Ru to 4 Ru; C to 1 Ru (×5)", 0.04], ["Ru to 4 Ru; C to 1 Ru (×5)", 0.05], ["Ru to 4 Ru; C to 2 Ru (×3); C to 1 Ru (×2)", 0.09]], "structure_Å": "Ru1 0.00 0.00 1.77; C2 -0.07 1.84 3.07; H3 0.10 2.85 2.72; C4 0.92 0.97 3.63; H5 1.98 1.18 3.72; C6 0.26 -0.23 4.02; H7 0.74 -1.10 4.46; C8 -1.14 -0.12 3.72; H9 -1.90 -0.87 3.91; C10 -1.34 1.17 3.14; H11 -2.29 1.58 2.81; C12 0.80 -1.88 1.84; C13 0.06 -3.12 1.95; H14 -1.02 -3.19 2.15; C15 0.99 -4.21 2.18; H16 0.73 -5.16 2.65; C17 2.32 -3.64 2.21; H18 3.20 -4.18 2.55; C19 2.23 -2.21 2.08; H20 2.92 -1.52 2.58; Ru(s) 0.32 -1.93 -0.20; Ru(s) 2.02 0.18 -0.21; Ru(s) 0.04 1.91 0.01; Ru(s) -1.82 -0.28 0.05; Ru(s) 1.18 -4.50 0.06; Ru(s) 2.95 -2.36 0.07"}, "notes_on_the_results": {"doubts": ["It has a ring that lies on the slab, and holds its Ru by only one carbon, so it's well on the way to splitting."]}, "run_times": ["a search for a fragment's poses with the learned potential PET-MAD (116 atoms): 1,142 s on 16 vCPUs (Intel Xeon).", "relaxations with a learned potential, and not DFT (116 atoms): 31 s on one shared H100.", "rev-vdW-DF2 relaxation of a slab, 5 runs (96 to 116 atoms): 107 to 2,173 s each on 16 vCPUs (AMD EPYC, Intel Xeon).", "rev-vdW-DF2 single point on a slab, with a search for lower electronic states, 4 runs (96 to 116 atoms): 45 to 1,158 s each on 16 vCPUs (AMD EPYC, Intel Xeon).", "r²SCAN+rVV10 single point on a slab, with a search for lower electronic states, 2 runs (96 to 116 atoms): 324 to 422 s each on 16 vCPUs (AMD EPYC, Intel Xeon).", "optB88-vdW single point on a slab, with a search for lower electronic states, 2 runs (96 to 116 atoms): 58 to 63 s each on 16 vCPUs (AMD EPYC).", "RPBE single point on a slab, with a search for lower electronic states, 2 runs (96 to 116 atoms): 39 to 51 s each on 16 vCPUs (AMD EPYC).", "rev-vdW-DF2 force constants of an adsorbate by finite differences in the DFT code, 4 runs (116 atoms): 1,047 to 2,251 s each on 16 vCPUs (AMD EPYC, Intel Xeon)."]}